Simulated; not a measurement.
{"formula": "V10Ge3Si3", "space_group": "Fmm2", "property": "orbital make-up of the electronic states", "method": {"name": "r²SCAN, with Löwdin's projections of the states", "program": "our DFT code", "known_error": "In our tests on 61 crystals, our DFT code and VASP agreed within 0.05 eV on a centre and 1 point on a share nine times in ten, but another choice of orbitals often changes a share by 10 to 60% of itself, and typically moves a centre by 0.1 eV, or by 0.3 for an early metal's d and 0.7 for a metal's p."}, "notes": ["Our DFT code projects the states on free atoms' orbitals, made orthogonal by Löwdin's method, and our own script averages over energy, so counts and shares are approximate.", "A shell's centre is the mean energy of the middle 80% of its filled states, over all its element's atoms, and its marks are the means around their 10% and 90% points. Its count includes its share of the bonds, so a formally empty shell has one too.", "Energies are from the Fermi level, and states are counted down to −17 eV. A shell may have gaps between its marks, so its centre is a mean and needn't be a level. Weight in a distant band can pull a mark far out, and the centre too.", "Densities of states are of both spins, and are converged to about 5%, except beside narrow peaks and in dips. Those at the Fermi level are averaged over about 0.1 eV, so beside a steep edge they take in its tail.", "The rest of the states lies in shells that aren't named, such as most elements' outer s, or in no orbital, as between the atoms. Most metals' empty p shells aren't projected on, so their neighbours' counts and shares take in part of that weight."], "caution": "The crystal's structure or ground state is in some doubt; see the notes after the results.", "structure": {"cell": {"a": 4.781, "b": 13.345, "c": 13.398}, "sites": [["V", "8c", 0, 0.0977, 0], ["V", "8c", 0, 0.098, 0.3444], ["V", "8c", 0, 0.1737, 0.5745], ["V", "8c", 0, 0.1756, 0.7674], ["V", "8d", 0.248, 0, 0.1688], ["Ge", "4a", 0, 0, 0.8361], ["Ge", "8b", 0.25, 0.25, 0.4214], ["Si", "4a", 0, 0, 0.5057], ["Si", "8c", 0, 0.165, 0.1715]], "relaxed_in": "r²SCAN", "starting_structure": "a calculated one from the Materials Project"}, "values": {"filled_shells": {"V 3d": {"electrons_per_atom": 4.0, "centre_eV": -1.81, "lower_mark_eV": -4.5, "upper_mark_eV": -0.4}, "Ge 4s": {"electrons_per_atom": 1.3, "centre_eV": -9.8, "lower_mark_eV": -12.5, "upper_mark_eV": -5.0}, "Ge 4p": {"electrons_per_atom": 3.1, "centre_eV": -4.06, "lower_mark_eV": -8.1, "upper_mark_eV": -2.0}, "Si 3p": {"electrons_per_atom": 3.1, "centre_eV": -3.58, "lower_mark_eV": -5.7, "upper_mark_eV": -1.8}}, "states_at_the_fermi_level_per_eV_per_atom": 0.39, "mean_states_per_eV_per_atom_in_ranges_from_the_fermi_level": {"−1.5 to 0 eV": 0.94, "−0.3 to 0 eV": 0.71, "0 to 0.3 eV": 0.52, "0 to 1.5 eV": 0.86}, "shares_at_the_fermi_level_percent": {"V 3d": 90, "Si 3p": 2, "Ge 4p": 2, "the rest": 5}, "states_at_the_fermi_level_per_eV_per_atom_of_its_element": {"V 3d": 0.56, "Ge 4s": 0.006, "Ge 4p": 0.047, "Si 3p": 0.049}}, "ground_state": {"method": "r²SCAN", "program": "our DFT code", "energy_above_hull_meV_per_atom": 37, "magnetic_order": "antiferromagnetic"}, "notes_on_the_results": {"notes": ["Within 1.5 eV of the Fermi level the density of states, per eV and atom and averaged over about 0.1 eV, is highest (1.42) at −1.30 eV. It stays above half of that from −1.53 to −0.63 eV, which reaches beyond those 1.5 eV. Within 1.5 eV of the Fermi level it is lowest (0.39) at the Fermi level.", "The remaining notes are on the crystal's structure and ground state.", "Learned potentials relaxed some other structures of this formula and put them higher, and DFT didn't calculate them, so one may still be lower.", "Only some starts reach its moments, and DFT often gives such a metal moments that the real one lacks, so this one's may not be real."]}, "run_times": {"this_property": ["Our DFT code, r²SCAN single point with density of states (16 atoms, 8×8×8 k-mesh, 16×16×16 k-mesh for the density of states, spin-polarised): 12 min on 16 vCPUs (AMD EPYC)."]}}